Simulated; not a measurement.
{"formula": "CaCoZn2Ga", "space_group": "P4/mmm", "property": "Bader charges", "method": {"name": "r²SCAN, with Bader's analysis of the density", "program": "our DFT code", "known_error": "In our tests on over 100 crystals, our DFT code's and VASP's mean charges of an element differed by 0.01 e in the median, and by about 0.3 e at most, in perchlorates, where our DFT code's match a calculation with all the electrons."}, "notes": ["A Bader charge is not an oxidation state: in a salt it's usually smaller, and in an alloy it also counts how the atoms share the space.", "Our own script averages the atoms' charges, and gives any maximum of the density on a bond between two like atoms of a non-metal or metalloid to those atoms.", "Electrons between the atoms, as in an electride, count as an atom's unless the density has a maximum there.", "The remaining notes are on the crystal's structure and ground state.", "r²SCAN puts the magnetic metals Cr, Fe and Co too low in energy beside many of their compounds, so one that has been made can seem unstable, most of all where that element is among its competing phases.", "r²SCAN can give a metal moments that are too large, or that the real one lacks, and can choose the wrong order."], "values": {"mean_charges_e": {"Ca": 1.41, "Co": -0.72, "Zn": -0.21, "Ga": -0.26}, "mean_basin_volumes_Å3": {"Ca": 14.9, "Co": 15.6, "Zn": 20.5, "Ga": 22.2}}, "structure": {"cell": {"a": 4.581, "c": 4.468}, "sites": [["Ca", "1a", 0, 0, 0], ["Co", "1d", 0.5, 0.5, 0.5], ["Zn", "2e", 0, 0.5, 0.5], ["Ga", "1c", 0.5, 0.5, 0]], "relaxed_in": "r²SCAN", "starting_structure": "a calculated one from the Alexandria database"}, "ground_state": {"method": "r²SCAN", "program": "our DFT code", "energy_above_hull_meV_per_atom": 149, "magnetic_order": "antiferromagnetic"}, "run_times": {"this_property": ["Our DFT code, r²SCAN single point with Bader charges (10 atoms, 8×8×8 k-mesh, spin-polarised): 38 s on 16 vCPUs (Intel Xeon)."]}}